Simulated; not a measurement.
{"formula": "YFe2Ga", "space_group": "Pmma", "property": "relaxed structure and formation energy", "method": {"name": "r²SCAN", "program": "dft", "known_error": "On magnetic metals in our tests, it missed measured formation enthalpies by 0.08 eV per atom and volumes by 2% on average. Its competing phases and elements may have used any of our builds. Put on one zero, their energies agreed within 0.13 meV per atom in nine of ten, but about one magnetic run in fifty ended in another state."}, "notes": ["A learned potential took the relaxation's first steps, and DFT finished it. No distortion of lower symmetry was looked for, except any that an order of spins or orbitals brings, so the crystal may be unstable against one.", "The hull is built from a list of measured and predicted phases of these elements, in the same method. Most of those were relaxed by a learned potential and then loosely by DFT, which in a few left the potential's cell as it was.", "In our tests the cohesive energies of 22 transition metals missed by 0.4 eV per atom on average, and a compound carries its elements' errors in proportion.", "The states at the Fermi level are averaged over about 0.1 eV.", "A label such as Fe1 counts that element's sites, in the structure's order.", "The formation energy is relative to hcp Y (ferromagnetic in r²SCAN, unlike the real metal; the moments lower that metal by about 40 meV per Y atom), ferromagnetic bcc Fe and α-Ga.", "Our list of phases has no other structure of this formula, so none was compared.", "r²SCAN puts the magnetic metals Cr, Fe and Co too low in energy beside many of their compounds, so one that has been made can seem unstable, most of all where that element is among its competing phases. In our tests, the formation energies of CoSb, Co₂P, Zr₂Co, HfCo₂, FeGe, FeSi and Cr₃Si lay about 0.1 to 0.2 eV per atom above measured ones, but those of Pt's alloys with Cr or Fe (CrPt₃, FePt, FePt₃ and Fe₃Pt) lay about as far below.", "r²SCAN can give a metal moments that are too large, or that the real one lacks, and can choose the wrong order."], "structure": {"cell": {"a": 5.022, "b": 3.951, "c": 6.903}, "sites": [["Y", "2e", 0.25, 0, 0.3181], ["Fe", "2b", 0, 0.5, 0], ["Fe", "2e", 0.25, 0, 0.9038], ["Ga", "2f", 0.25, 0.5, 0.6732]], "relaxed_in": "r²SCAN", "before_relaxation": {"source": "a calculated one, made by putting other elements into a structure from the Materials Project or the Crystallography Open Database and relaxing it with the learned potential PET-OMat", "space_group": "Pmma", "cell": {"a": 4.936, "b": 3.959, "c": 6.873}, "sites": [["Y", "2e", 0.25, 0, 0.3115], ["Fe", "2b", 0, 0.5, 0], ["Fe", "2e", 0.25, 0, 0.9051], ["Ga", "2f", 0.25, 0.5, 0.6709]]}}, "values": {"formation_energy_eV_per_atom": -0.295, "energy_above_hull_meV_per_atom": 87, "cohesive_energy_eV_per_atom": 4.37, "band_gap_eV": 0.0, "states_at_fermi_level_per_eV_per_atom": 0.53, "unenhanced_sommerfeld_coefficient_mJ_per_K2_per_mol_of_atoms": 1.25, "density_g_per_cm3": 6.55, "volume_Å3_per_atom": 17.12, "magnetic_order": "ferromagnetic", "kind_of_order_is_decided_in_this_method": true, "net_moment_μB_per_formula_unit": 4.27, "dimensions_of_bonding": 3, "is_polar": false, "nearest_neighbours_Å": {"Fe–Fe": 2.43, "Fe–Ga": 2.54, "Y–Fe": 2.86}, "neighbours": {"Y": "7 Fe (1 at 2.86, 2 at 2.94 and 4 at 3.21 Å), 6 Ga (2 at 3.15 and 4 at 3.20 Å) and 2 Y at 3.55 Å", "Fe1": "6 Fe (4 at 2.43 and 2 at 2.51 Å), 2 Ga at 2.58 Å and 4 Y at 3.21 Å [icosahedron]", "Fe2": "6 Fe (4 at 2.43 and 2 at 2.84 Å), 2 Ga at 2.54 Å and 3 Y (1 at 2.86 and 2 at 2.94 Å)", "Ga": "4 Fe (2 at 2.54 and 2 at 2.58 Å) and 6 Y (2 at 3.15 and 4 at 3.20 Å)"}, "shortest_distances_of_other_pairs_Å": {"Ga–Ga": 3.47}, "lowest_mixture_of_other_formulas": [{"formula": "YGa", "space_group": "Cmcm", "share_of_atoms": 0.5, "formation_energy_eV_per_atom": -0.764, "structure_is_from": "the Materials Project"}, {"formula": "Fe", "share_of_atoms": 0.5}], "energy_above_that_mixture_meV_per_atom": 87}, "notes_on_the_results": {"notes": ["The relaxed crystal is itself among the listed phases, one from Alexandria."]}, "run_times": {"relaxation_and_ground_state": ["r²SCAN single point, 7 runs (8 atoms): from 12 s (72 k-points, spin-polarised) to 36 s (300 k-points, spin-polarised, light settings) on 4 vCPUs (AMD EPYC), summing to 2.6 min.", "r²SCAN single point, 18 runs (spin-polarised): from 9 s (16 atoms, 168 k-points, light settings) to 28 s (16 atoms, 189 k-points, light settings) on 16 vCPUs (AMD EPYC), summing to 4.7 min.", "r²SCAN relaxation, 4 runs (spin-polarised): from 15 s (8 atoms, 280 k-points, 6 steps) to 26 s (16 atoms, 140 k-points, 7 steps) on 16 vCPUs (AMD EPYC), summing to 79 s.", "r²SCAN single point (8 atoms, 300 k-points, spin-polarised, light settings): 5.8 min on 4 vCPUs (AMD EPYC).", "r²SCAN single point (16 atoms, 168 k-points, spin-polarised, light settings): 27 s on 16 vCPUs (AMD EPYC).", "r²SCAN single point with band energies (8 atoms, 660 k-points, bands at 290 k-points, spin-polarised): 20 s on 16 vCPUs (AMD EPYC).", "Together these used 2.4 vCPU-hours."]}}